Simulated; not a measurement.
{"reaction": "TiCl3(NH2) → TiCl2(NH2) + Cl", "what": "Loss of Cl from amidotrichlorotitanium as a radical, in the gas", "ligands": {"NH2": "amido"}, "about": "Each species is calculated as one uncharged molecule in vacuum, in its lowest form found, whatever its form in a real solid, liquid or vapour. Molecules are chosen to fill series, and some have never been made.", "series": ["Loss of Cl from MCl3(NH2) as a radical, in the gas", "Loss of X from Ti(NH2)X3 as a radical, in the gas", "Loss of Cl from TiCl3Z as a radical, in the gas", "Loss of Cl from TiClₙ(NH2)₄₋ₙ as a radical, in the gas"], "method": {"program": "The DFT code, in Gaussian basis sets, with all electrons and scalar relativity (X2C).", "structures": "Shapes, conformers and spins were searched with the learned potential OrbMol-v2. The lowest few of each spin were then relaxed in PBE0-D3(BJ), which also gave the harmonic vibrations. That used x2c-TZVPPall on C and H, and the energies' basis on other atoms.", "energies": "Single points on those structures, each with a search for lower electronic states, in x2c-TZVPPall (quadruple zeta from K on) with added diffuse functions, and with no counterpoise correction. Open shells are unrestricted, and so is a singlet where that lowers it. Each species has the spin that is lowest in ωB97M-V, which is the main method. ωB97M(2) is a double hybrid. Its second-order term can fail badly for a partly filled d shell, above all in the first row.", "CCSD(T)": "On restricted Hartree–Fock orbitals, in x2c-TZVPPall, plus MP2's change on going to x2c-QZVPPall with added diffuse functions. Hf to Hg instead have cc-pwCVTZ-PP and cc-pwCVQZ-PP, with core potentials. The valence is correlated, with any shells just under it, and the rest is frozen. It isn't extrapolated to a complete basis.", "thermal_terms": "An ideal gas at 1 bar, of rigid rotors with PBE0-D3(BJ)'s unscaled harmonic vibrations. The entropy of modes under about 100 cm⁻¹ is damped by Grimme's formula. Only one conformer counts, so entropies and free energies of floppy molecules are rough. All the methods share these terms, and the spin–orbit shift.", "charges_and_bond_orders": "Intrinsic charges and spin populations come from the DFT code's own form of intrinsic atomic orbitals, and bond orders are Wiberg–Mayer indices in similar orbitals.", "spin_orbit_coupling": "Only degenerate radicals' first-order lowering is counted, from their PBE0 orbitals, or for a free atom from the DFT code's built-in PBE atom."}, "check_against_measurements": "On 30 measured transition metals' bond enthalpies (nearly all to F, Cl or methyl, and none of them to Zr or Hf), ωB97M-V is off by a mean of 18 kJ/mol (4.8%), and passes the marks that were set beforehand. Its changes between like molecules are 23% off, and 47 of the 49 clear ones have the right sign. The other methods' mean errors are PBE0-D3(BJ) 3.7%, r²SCAN-D4 6.2%, ωB97M(2) 5.3%, CCSD(T) 3.8% on 25. CCSD(T)'s leaves out 1 case with a free Cu atom or opposed spins, withheld by a rule made after this check showed that such values can be far off.", "check_of_the_search": "Of 139 random reactions that were searched again, with 2.5 times the effort and other random starts, 0 of 263 species and 2 of 32 saddles came out over 4 kJ/mol lower. The largest fall in a barrier was 41 kJ/mol (13%). The reaction enthalpies moved by a mean of 0.1 kJ/mol (0.04%). That leaves out 1 whose repeat hadn't ended.", "products_less_reactants": {"enthalpy_at_298_K_kJ_per_mol": {"ωB97M-V": 368.8, "PBE0-D3(BJ)": 383.3, "r²SCAN-D4": 415.0, "ωB97M(2)": 389.8, "CCSD(T)": 388.4}, "agreement": "The 5 values agree on its sign. They span 46 kJ/mol, or 13% of ωB97M-V's.", "its_parts_kJ_per_mol": {"ωB97M-V electronic energy": 374.9, "spin–orbit shift": -3.7, "PBE0-D3(BJ) zero-point energy": -4.2, "heating to 298 K": 1.8}, "PBE0-D3(BJ)_entropy_at_298_K_J_per_mol_K": 133, "ωB97M-V_Gibbs_energy_at_1_bar_kJ_per_mol": {"298 K": 329, "500 K": 302, "700 K": 274}, "D3(BJ)_dispersion's_part_of_PBE0's_value_kJ_per_mol": 8.5}, "the_broken_bond_in_PBE0-D3(BJ)": {"ligand": "Cl", "distances_Å": {"Ti–Cl": 2.193}, "bond_order": 0.97, "relaxed_force_constant_N_per_m": 244, "ligand's_intrinsic_charge_e": -0.36, "ligand's_Bader_charge_e": -0.57, "electronic_energy_to_part_the_unrelaxed_fragments_kJ_per_mol": 424, "their_relaxation_afterwards_kJ_per_mol": {"the rest": -35, "the ligand": 0}}, "ceilings_on_the_rate": {"method": "A rough ceiling, as no path was searched: the equilibrium constant, times the rate at which the two products would rejoin if every collision of hard spheres 5 Å across did so, and at most kT/h. A barrier to rejoining, a change of spin or the need to line up makes the real rate lower, perhaps by powers of ten. It's the forward rate alone, in the high-pressure limit, so a small molecule at a reactor's pressure can be far slower, and a surface far faster. The rates aren't checked against measurements, and an error of 10 kJ/mol changes one 8-fold at 300 °C. The methods share their entropies, whose error can be tenfold too, and isn't in the spread.", "200 °C": {"log10_of_the_rate_per_s": {"ωB97M-V": -23.8, "PBE0-D3(BJ)": -25.4, "r²SCAN-D4": -28.9, "ωB97M(2)": -26.2, "CCSD(T)": -26.0}, "spread_across_methods_in_powers_of_ten": 5.1, "in_ωB97M-V": {"set_by": "the products' parting", "ΔH_kJ_per_mol": 369, "log10_of_the_prefactor_of_exp(−ΔH/RT)_per_s": 16.9}}, "300 °C": {"log10_of_the_rate_per_s": {"ωB97M-V": -16.8, "PBE0-D3(BJ)": -18.1, "r²SCAN-D4": -21.0, "ωB97M(2)": -18.7, "CCSD(T)": -18.5}, "spread_across_methods_in_powers_of_ten": 4.2, "in_ωB97M-V": {"set_by": "the products' parting", "ΔH_kJ_per_mol": 369, "log10_of_the_prefactor_of_exp(−ΔH/RT)_per_s": 16.8}}, "400 °C": {"log10_of_the_rate_per_s": {"ωB97M-V": -11.8, "PBE0-D3(BJ)": -12.9, "r²SCAN-D4": -15.4, "ωB97M(2)": -13.4, "CCSD(T)": -13.3}, "spread_across_methods_in_powers_of_ten": 3.6, "in_ωB97M-V": {"set_by": "the products' parting", "ΔH_kJ_per_mol": 369, "log10_of_the_prefactor_of_exp(−ΔH/RT)_per_s": 16.8}}}, "species": [{"species": "TiCl3(NH2)", "name": "amidotrichlorotitanium", "formula": "H2Cl3NTi", "spin": "singlet", "starts_relaxed": {"by the learned potential": 24, "by DFT, until clearly higher": 3}, "in_PBE0-D3(BJ)": {"bonds_to_the_centre": [{"ligand": "Cl", "count": 2, "distances_Å": {"Ti–Cl": 2.182}, "bond_order": 1.03, "relaxed_force_constant_N_per_m": 231, "ligand's_intrinsic_charge_e": -0.34}, {"ligand": "Cl", "count": 1, "distances_Å": {"Ti–Cl": 2.193}, "bond_order": 0.97, "relaxed_force_constant_N_per_m": 244, "ligand's_intrinsic_charge_e": -0.36}, {"ligand": "NH2", "count": 1, "distances_Å": {"Ti–N": 1.839}, "bond_order": 1.21, "relaxed_force_constant_N_per_m": 388, "ligand's_intrinsic_charge_e": -0.2}], "angles_degrees": {"Cl–Ti–Cl": [109, 110, 114], "Cl–Ti–N": [107, 109]}, "centre's_charge_e": {"intrinsic": 1.26, "Bader": 2.1}, "dipole_moment_D": 2.93, "highest_filled_level_eV": -8.51, "orbital_gap_eV": 5.37, "zero_point_energy_kJ_per_mol": 75.2, "entropy_at_298_K_J_per_mol_K": 378, "strongest_harmonic_infrared_bands_[cm⁻¹,km/mol]": [[428, 75], [493, 235], [554, 127], [750, 130], [3556, 120]], "atoms_Å": "Ti 0.000 0.000 0.000; Cl -2.006 0.837 0.186; Cl 1.256 0.304 1.759; Cl 0.991 0.850 -1.761; N -0.191 -1.815 -0.224; H -0.991 -2.255 -0.658; H 0.512 -2.497 0.027"}}, {"species": "TiCl2(NH2)", "name": "amidodichlorotitanium", "formula": "H2Cl2NTi", "spin": "doublet", "⟨S²⟩_in_ωB97M-V": 0.753, "starts_relaxed": {"by the learned potential": 24, "by DFT, until clearly higher": 5}, "in_PBE0-D3(BJ)": {"bonds_to_the_centre": [{"ligand": "Cl", "count": 2, "distances_Å": {"Ti–Cl": 2.215}, "bond_order": 0.92, "relaxed_force_constant_N_per_m": 227, "ligand's_intrinsic_charge_e": -0.45}, {"ligand": "NH2", "count": 1, "distances_Å": {"Ti–N": 1.867}, "bond_order": 1.16, "relaxed_force_constant_N_per_m": 357, "ligand's_intrinsic_charge_e": -0.3}], "angles_degrees": {"Cl–Ti–Cl": [126], "Cl–Ti–N": [117]}, "centre's_charge_e": {"intrinsic": 1.2, "Bader": 1.81}, "centre's_intrinsic_spin_population": 1.09, "dipole_moment_D": 2.84, "highest_filled_level_eV": -6.71, "orbital_gap_eV": 4.41, "zero_point_energy_kJ_per_mol": 71.0, "entropy_at_298_K_J_per_mol_K": 346, "strongest_harmonic_infrared_bands_[cm⁻¹,km/mol]": [[503, 150], [529, 178], [724, 154], [1518, 53], [3553, 79]], "atoms_Å": "Ti 0.000 0.000 0.000; Cl -1.532 1.277 -0.963; Cl -0.074 -0.790 2.067; N 1.494 -0.449 -1.025; H 1.654 -0.158 -1.981; H 2.266 -1.024 -0.713"}}, {"species": "Cl", "name": "chlorine atom", "formula": "Cl", "smiles": "[Cl]", "spin": "doublet", "⟨S²⟩_in_ωB97M-V": 0.752}], "run_times": ["search over shapes, conformers and spins, with the learned potential OrbMol-v2, 2 runs (6 to 7 atoms): 24 to 27 s each on 4 vCPUs (AMD EPYC, Intel Xeon).", "PBE0-D3(BJ) relaxations and vibrations, in the DFT code, 3 runs (1 to 7 atoms): 5 to 588 s each on 4 vCPUs (AMD EPYC, Intel Xeon).", "single points in four functionals, with PBE0's charges and bond orders, in the DFT code, 3 runs (1 to 7 atoms): 7 to 190 s each on 4 vCPUs (AMD EPYC, Intel Xeon).", "CCSD(T) in a triple-zeta basis, and MP2 in a quadruple-zeta one, in the DFT code, 2 runs (6 to 7 atoms): 32 to 204 s each on 8 vCPUs (AMD EPYC).", "CCSD(T) in a triple-zeta basis, and MP2 in a quadruple-zeta one, in the DFT code (1 atoms): 4 s on 4 vCPUs (AMD EPYC).", "PBE0-D3(BJ) single points of the two unrelaxed fragments, in the DFT code (6 atoms): 13 s on 4 vCPUs (AMD EPYC)."]}